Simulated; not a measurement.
{"formula": "SrCo5P3", "space_group": "Cmcm", "property": "magnetic ground state among collinear orders", "method": {"name": "r²SCAN", "program": "dft", "known_error": "On metals of V to Ni other than oxides and halides in our tests, it told rightly whether a magnet has a net moment or is an antiferromagnet in 82 of 96, made strong magnets' net moments 14% too large on average, and gave moments to 13 of 22 that have no magnetic order. Its competing phases and elements may have used any of our builds. Put on one zero, their energies agreed within 0.13 meV per atom in nine of ten, but about one magnetic run in fifty ended in another state."}, "notes": ["The moments are spins alone, and a site's is that within a sphere whose radius is about 0.4 of its atom's shortest bond.", "A label such as Co1 counts that element's sites, in the structure's order.", "r²SCAN puts the magnetic metals Cr, Fe and Co too low in energy beside many of their compounds, so one that has been made can seem unstable, most of all where that element is among its competing phases.", "Plain r²SCAN's moments in the antiferromagnetic metals that we tested were about right where the measured ones are large, but 1 to 2 μB too high where those are about 2 μB or less. Plain r²SCAN also gives moments, small or large, to many metals that have no magnetic order."], "caution": "Some of these results are doubtful; see the notes after them.", "values": {"magnetic_order": "antiferromagnetic", "kind_of_order_is_decided_in_this_method": false, "net_moment_μB_per_formula_unit": 0.0, "site_moments_μB": {"Co1": [0.12, -0.12], "Co2": [0.16, -0.16], "Co3": [1.17, -1.17]}, "list_of_orders": [{"order": "the ground state's order (spins opposed in none of the Co3–Co3 pairs at 2.32 Å, half of the Co2–Co3 pairs at 2.62 Å, half of the Co2–Co2 pairs at 2.63 Å and all of the Co3–Co3 pairs at 3.56 Å)", "energy_meV_per_magnetic_atom": -1.4}, {"order": "parallel spins", "energy_meV_per_magnetic_atom": 0}, {"order": "spins opposed in none of the Co3–Co3 pairs at 2.32 Å, half of the Co1–Co3 pairs at 2.53 Å, half of the Co2–Co3 pairs at 2.62 Å, half of the Co2–Co2 pairs at 2.63 Å and none of the Co3–Co3 pairs at 3.56 Å", "energy_meV_per_magnetic_atom": 16.4}, {"order": "spins opposed in all of the Co3–Co3 pairs at 2.32 Å, all of the Co1–Co3 pairs at 2.53 Å, none of the Co2–Co3 pairs at 2.62 Å, none of the Co2–Co2 pairs at 2.63 Å and none of the Co3–Co3 pairs at 3.56 Å (0.4 μB on Co)", "energy_meV_per_magnetic_atom": 115}]}, "structure": {"cell": {"a": 3.582, "b": 11.571, "c": 11.361}, "sites": [["Sr", "4c", 0, 0.1616, 0.25], ["Co", "4a", 0, 0, 0], ["Co", "8f", 0, 0.1967, 0.5654], ["Co", "8f", 0, 0.4471, 0.1472], ["P", "4c", 0, 0.8807, 0.25], ["P", "8f", 0, 0.3806, 0.5357]], "relaxed_in": "r²SCAN", "starting_structure": "a calculated one from the Alexandria database"}, "ground_state": {"method": "r²SCAN", "program": "dft", "energy_above_hull_meV_per_atom": 25}, "notes_on_the_results": {"notes": ["By their coarse meshes of k-points, the list's energies can be several meV off.", "The magnetic order is undecided, since the lowest states are too close to rank with confidence. One of them has a net moment of 2.8 μB per formula unit, and the values are for another. Spins are parallel out to 2.34 Å, and opposed in all of the Co3–Co3 pairs at 3.56 Å and in all at 3.58 Å. That leaves out the Co atoms with smaller moments.", "This is the lowest state found from 29 collinear starts. The list's distances and energies, per magnetic atom, are from rougher runs with fewer k-points, on the structure relaxed from parallel spins. With the two compared states relaxed and with the full k-points, this state lies 2.8 meV per magnetic atom below parallel spins. The list leaves out further states, from +17.3 up. The atoms that count as magnetic here are 2/5 of the Co."]}}